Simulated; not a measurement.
{"formula": "Ca3SbBO3", "space_group": "P6_3/mmc", "property": "point defect", "of": {"defect": "Ca vacancy", "site": ["Ca", "4f", "1/3", "2/3", 0.6135]}, "method": {"name": "DD-RSH-CAM supercell at one k-point, with the atoms held where r²SCAN left them after a search in PBEsol, and corrected for its size", "program": "VASP 6.6.1, with our DFT code for the band gap and the permittivities, and pydefect 0.10.1 for the correction"}, "notes": ["In our tests on nine oxides of Zn, Cd or main-group metals, DD-RSH-CAM's gap was always wider than the measured one, by 0.7 eV on average. So this gap may be too wide, and levels may lie nearer one edge or both than is given.", "The remaining notes are on the crystal's structure and ground state.", "The gap in r²SCAN is typically 20 to 30% too narrow, by our tests.", "With spin–orbit coupling a gap in r²SCAN is usually too narrow, so it needn't be nearer the real one than the gap without."], "caution": "Some of these results are doubtful; see the notes after them.", "values": {"host_band_gap_eV": 3.44, "stable_charges": [0, -1, -2], "further_charges_may_be_stable": true, "transition_levels": [{"charges": "0/-1", "above_valence_band_eV": null, "below_conduction_band_eV": null}, {"charges": "-1/-2", "above_valence_band_eV": 1.05, "below_conduction_band_eV": 2.39}]}, "structure": {"cell": {"a": 5.132, "c": 12.781}, "sites": [["Ca", "2b", 0, 0, 0.25], ["Ca", "4f", "1/3", "2/3", 0.6135], ["Sb", "2a", 0, 0, 0], ["B", "2c", "1/3", "2/3", 0.25], ["O", "6h", 0.4879, 0.9758, 0.25]], "relaxed_in": "r²SCAN", "starting_structure": "a calculated one, made by putting other elements into a structure from the Materials Project or the Crystallography Open Database and relaxing it with the learned potential PET-OMat"}, "ground_state": {"method": "r²SCAN", "program": "our DFT code", "energy_above_hull_meV_per_atom": 0, "magnetic_order": "none"}, "notes_on_the_results": {"notes": ["Charges from +4 to −2 were calculated, in a supercell of 64 atoms whose images lie 10.3 Å apart. There, at one mean-value k-point, away from Γ, VASP relaxed 29 defect structures with PBEsol, and then, with r²SCAN, the best at each charge that the defect held. A relaxation stops, often at its first step in the second functional, once it is predicted to gain under 4 meV more in the first or 8 meV in the second, and that gain is counted. One that runs out of steps may have up to 50 meV left. The size correction (after Kumagai and Oba) uses a static permittivity of 10.0 to 13.8 by axis. Of two sites it is on the one that is lowest at a charge of −2, by 0.00 eV in PBEsol. Its other charges were started only there, and on another site its levels may differ.", "VASP then ran DD-RSH-CAM on three of the defect's structures and on the perfect cell, with the atoms held. Those are the states that were stable in r²SCAN or might become so, and the hybrid hasn't tested any other charge. The valence-band top is the perfect cell's highest level, moved by r²SCAN's step from its k-point to the true top, and the gap of 3.4 eV is DD-RSH-CAM's by our DFT code. These values leave out spin–orbit coupling, which narrows the ground state's gap by 0.16 eV. DD-RSH-CAM's share of exact exchange falls from 100% at short range to 20% at long range, which is the inverse of the crystal's electronic permittivity, and is half way between at 0.4 Å.", "As the Fermi level rises through the gap, the defect's charge goes from 0 to −1, then −2. (0/−1) isn't settled: at a charge of 0, a further hole may well be held like the one before it, but this method can't show by how much. (−1/−2) lies 1.05 eV above the valence-band top and 2.39 eV below the conduction-band bottom. It isn't known whether the defect can turn positive.", "Counting from the valence-band top, the study from r²SCAN's energies, in HSE06's gap of 2.9 eV, has (0/−1) not settled; (−1/−2) at 1.12 eV. That puts (−1/−2) 1.77 eV below HSE06's conduction-band bottom. That study's energy at a charge of −1 isn't plain r²SCAN's, whose self-interaction tends to spread a carrier. The trapped hole's energy is taken from its orbital, as calculated in the same structure without that carrier.", "At a charge of −2, its 3 nearest O (at first 2.36 Å away) move about 0.25 Å outwards. At a charge of −1, with one unpaired electron and 77% of the atoms' spin on two Sb, its 3 nearest O (at first 2.36 Å away) move about 0.3 Å outwards.", "With self-interaction taken out, the study in r²SCAN traps a hole 1.12 eV from the valence-band top, at a charge of −1. Methods can differ by half an eV or more on such a carrier, even on one structure.", "At a charge of +2 and +1 at least one starting structure didn't settle, or rearranged the whole cell, and is left out. At a charge of 0 or above, the vacancy's holes can bond the anions around it in many ways. So further starting structures brought those anions together, or moved one towards the empty site. The most promising new structures, if any, were also relaxed in r²SCAN, and count where it finds them clearly lower. A still lower one isn't ruled out."], "on_the_method": {"known_error": "This sort of defect wasn't checked systematically, but donors' levels deeper than 0.1 eV were 0.4 eV from measured ones on average, and anion vacancies' 0.2 eV."}}, "run_times": {"this_property": ["Our DFT code, r²SCAN DFPT permittivity and Born charges with their ground state (16 atoms, 81 k-points, further k-points of its own for the field's response): 25 s on 16 vCPUs (AMD EPYC).", "Our DFT code, RPA@r²SCAN dielectric matrix at one q-point with its ground state (16 atoms, 4 k-points, 1,216 empty bands, 150 eV screening cutoff): 32 s on 16 vCPUs (Intel Xeon).", "Our DFT code, DD-RSH-CAM single point (16 atoms, 50 k-points): 65 s on 16 vCPUs (Intel Xeon).", "Our DFT code, DD-RSH-CAM's screened stand-in single point with band energies (16 atoms, 50 k-points, bands at 1 k-point): 71 s on 16 vCPUs (Intel Xeon).", "Our DFT code, r²SCAN single point (16 atoms, 50 k-points): 10 s on 4 vCPUs (Intel Xeon).", "Our DFT code, HSE06 single point with band energies (16 atoms, 50 k-points, bands at 1 k-point): 49 s on 16 vCPUs (Intel Xeon).", "Our DFT code, r²SCAN single point with band energies (16 atoms, 108 k-points, bands at 4 k-points): 16 s on 4 vCPUs (Intel Xeon).", "Our DFT code, r²SCAN DFPT Γ-point phonons, permittivity and Born charges with their ground state (16 atoms, 81 k-points, further k-points of its own for the field's response): 46 s on 16 vCPUs (AMD EPYC).", "pydefect, finite-size charge corrections, 36 runs: 1 to 9 s each on 4 vCPUs, summing to 1.7 min.", "Its runs, timed or not, include those on the perfect crystal, and the semilocal search for the defect's structures."]}}